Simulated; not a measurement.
{"formula": "SrGaAl", "space_group": "P-6m2", "property": "surface energy and work function", "of": {"face": "(1 0 -1 0)", "terminations": ["Sr, with Ga at 1.26 Å beneath it as cut", "Al, with Ga at 1.26 Å beneath it as cut"]}, "method": {"name": "r²SCAN on a slab", "program": "dft", "known_error": "In our r²SCAN tests, work functions were 0.2 eV too low on average and up to 0.7 (37 faces of 16 crystals), and five elements' mean surface energies within 21% of measurement; compounds' are untested."}, "notes": ["The surface stress is rough: in our test on one face of a metal, it went from 0.8 to 1.9 N/m with the mesh and the thickness.", "The cut breaks 18.9 Sr–Al (3.50 Å), 9.4 Sr–Ga (3.50 Å) and 4.7 Ga–Al (2.53 Å) bonds per nm², for the two new faces together.", "The slab's two sides differ, so its energy and stress are their means, and any pair of numbers is in the order of the terminations.", "The slab is bare and stoichiometric. A learned potential (PET-OMat) chose its cut and starting positions, from which r²SCAN relaxed it, with its middle held. A reconstruction may have been missed, and no other thickness was tried."], "values": {"mean_surface_energy_J_per_m2": 1.13, "work_function_eV": [2.58, 3.82], "mean_tensile_surface_stress_averaged_over_directions_N_per_m": 0.2, "outer_atoms_move_out_from_slab_middle_A": [{"Sr": -0.15}, {"Al": -0.25}]}, "structure": {"cell": {"a": 4.379, "c": 4.838}, "sites": [["Sr", "1a", 0, 0, 0], ["Ga", "1d", "1/3", "2/3", 0.5], ["Al", "1f", "2/3", "1/3", 0.5]], "relaxed_in": "r²SCAN", "starting_structure": "a calculated one from the Materials Project", "slab": {"atoms": 12, "thickness_A": 15.2, "surface_cell": {"a": 4.38, "b": 4.84, "gamma": 90.0}}}, "ground_state": {"method": "r²SCAN", "program": "dft", "energy_above_hull_meV_per_atom": 0, "magnetic_order": "none"}, "notes_on_the_results": {"notes": ["Another cut of this face gives 1.14 J/m², as the mean of its two sides."]}, "run_times": {"this_property": ["The learned potential PET-OMat, first guess at the structure, which DFT may not use (3 atoms): 9 s on 4 vCPUs (AMD EPYC).", "The learned potential PET-OMat, screening and relaxations of candidate slabs, 3 runs (at most 112 atoms): from 31 s (1 face) to 2.2 min (12 faces) on 16 vCPUs (AMD EPYC), summing to 3.3 min.", "r²SCAN relaxation in a fixed cell, 5 runs (cell with vacuum): from 12 s (9 atoms, 81 k-points, 5 steps) to 1.8 min (24 atoms, 36 k-points, 8 steps) on 16 vCPUs (Intel Xeon), summing to 4.1 min.", "r²SCAN single point, 5 runs: from 9 s (3 atoms, 2,366 k-points) to 77 s (3 atoms, 3,718 k-points) on 4 vCPUs (AMD EPYC), summing to 3.5 min.", "r²SCAN single point, 5 runs: from 8 s (6 atoms, 1,456 k-points) to 74 s (24 atoms, 78 k-points, cell with vacuum) on 16 vCPUs, summing to 3.7 min.", "Together these used 3.2 vCPU-hours.", "These runs were for 5 cuts of its faces together."]}}